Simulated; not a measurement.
{"property": "how strain changes a hop's barrier", "host": "zinc-blende ZnSe", "formula": "ZnSe", "defect": "an interstitial B", "symbol": "B_i", "method": "Plane-wave PAW DFT, in a supercell of 256 sites with one k-point away from Γ, Gaussian smearing of 0.01 eV and no symmetry, at 0 K and without vibrations, dispersion or spin–orbit coupling. The starts are the lowest form and the highest saddle of the lowest path for long-range travel that a search with elastic bands had found in r²SCAN, without strain and with an older build. r²SCAN relaxed the atoms to 0.005 eV/Å without strain, and to 0.01 at each strain of the series. The saddle, to twice those forces, came from a minimum-mode search that tested its curvature and order once but not its ends, and was mostly followed by relaxations across that mode and our own Newton steps along it. HSE06 and PBEsol each moved the atoms again, without strain. Each method has its own lattice and elastic constants, and its cutoff's middle is 450 eV in r²SCAN, 390 eV in HSE06 and 390 eV in PBEsol. Each relaxed cell was searched for lower electronic states. A strained one starts from the unstrained structure and magnetic order, so another form may come lower under strain. Dipoles come from the stress less the perfect supercell's, averaged over the defect's own symmetry. Charged formation energies have Kumagai and Oba's correction, with r²SCAN's static permittivity and its slope in the strain. Their dipoles take the band edge's own slope, in place of the program's estimated offset. A barrier is a plain difference of energies.", "known_error": "This kind missed its check against measurements. The main methods missed five measured migration volumes, all small, by 93% of their mean size on average. Only one was in a host with a gap, germanium, where r²SCAN has the right sign but over twice the size. No saddle's anisotropy was checked. A migration volume can depend on the supercell's size, mostly in oxides and Ge. In r²SCAN a larger supercell changed 13 of 77 migration volumes by over 10% and 0.5 Å³, with a median of 19% among those. Ten of them were among the 32 in oxides, and two among the five in Ge.", "definitions": "Strain and stress are positive in tension. The conventional cell's a lies along x and its b in the plane of x and y, and tensors are listed as xx, yy, zz, yz, xz and xy. The elastic dipole is minus the formation energy's slope in the strain, with the atoms' chemical potentials fixed. The relaxation volume is that energy's slope in the pressure, where 1 Å³ is 6.24 meV/GPa. It's the crystal's change of volume at a fixed number of sites. An atom's listed neighbours are only its nearest, and may leave out bonds that are over about a tenth longer. A charged defect's values depend on where its electrons go, and have the Fermi level tied to the valence band's top unless they name the conduction band. Where a strain splits either edge, dipoles and slopes take its mean. The barrier is the saddle's energy over the lowest form's, which needn't lie beside it, and leaves out the defect's formation. The migration dipole is the saddle's less the mean over the lowest form's orientations, and a positive migration volume means that pressure raises the barrier. Under biaxial strain the crystal is a film on the named plane with a free face, and under uniaxial stress a bar along the named direction with free sides, both by linear elasticity. Slopes are for the printed orientation under each equivalent plane or direction. The series takes at each sign the one that lowers the energy most, as if the defect could turn, and does so for the form and the saddle separately, so it gives the easiest copy of this hop, which needn't be enough for long-range travel. The barrier's slopes hold only while a strain splits the lowest form's orientations by less than kT.", "notes": ["Another form lay within 0.15 eV of the lowest, and could fall below it under strain.", "This charge needn't be the stable one at a given Fermi level.", "The series has no value for the saddle at a biaxial strain of +2%, since its run didn't finish."], "host_crystal": {"space_group": "F-43m", "a_b_c_Å": {"r²SCAN": [5.667, 5.667, 5.667], "HSE06": [5.701, 5.701, 5.701], "PBEsol": [5.634, 5.634, 5.634]}, "volume_per_atom_Å3": {"r²SCAN": 22.74, "HSE06": 23.16, "PBEsol": 22.35}, "bulk_modulus_GPa": {"r²SCAN": 65, "HSE06": 62, "PBEsol": 65}, "elastic_constants_in_r²SCAN_GPa": {"C11": 90, "C12": 53, "C44": 41}, "band_gap_eV": {"r²SCAN": 1.88, "HSE06": 2.34, "PBEsol": 1.24}, "gap_under_pressure_meV_per_GPa": {"r²SCAN": 65.6, "HSE06": 72.1, "PBEsol": 60.9}}, "lowest_form": {"charge": 3, "net_spin_μB": 0, "structure_in_r²SCAN": {"point_group_within_0.04_Å": "3m", "in_words": "One B lies between the sites, with 3 Se at 1.97 Å. The host's other largest moves are Zn by 0.56 Å, Zn by 0.56 Å, Zn by 0.56 Å and Se by 0.36 Å.", "nearest_atoms_Å": ["B 0.00 0.00 0.00", "Se -0.86 0.86 1.56", "Se -0.86 -1.56 -0.86", "Se 1.56 0.86 -0.86", "Zn -2.79 2.79 3.52", "Zn -2.79 -3.52 -2.79", "Zn 3.52 2.79 -2.79"]}, "Bader_charges_and_volumes_in_r²SCAN": "B +0.88 e and 7.5 Å³; the perfect host's Se -0.84 e and 30.9 Å³; the perfect host's Zn +0.84 e and 14.6 Å³", "elastic_dipole_eV": {"r²SCAN": [18.0, 18.0, 18.0, -0.8, 0.8, -0.8], "HSE06": [17.9, 17.9, 17.9, -0.7, 0.7, -0.7], "PBEsol": [17.4, 17.4, 17.4, -0.8, 0.8, -0.8]}, "relaxation_volume_Å3": {"r²SCAN": 44.2, "HSE06": 46.2, "PBEsol": 42.8}, "relaxation_volume_with_the_Fermi_level_at_the_conduction_band_Å3": {"r²SCAN": 75.7, "HSE06": 80.9, "PBEsol": 72.1}}, "saddle": {"charge": 3, "net_spin_μB": 0, "structure_in_r²SCAN": {"point_group_within_0.04_Å": "m", "in_words": "One B lies between the sites, with 2 Se at 1.82 to 1.83 Å. One Zn lies between the sites, with 2 Se at 2.32 Å and 1 Se at 2.73 Å. A site of Zn, which in the perfect crystal has 4 neighbours at a mean 2.45 Å, is empty, with 2 Se at 2.34 Å and 2 Se at 2.69 Å from its middle. The host's other largest moves are Zn by 0.50 Å and Zn by 0.50 Å.", "nearest_atoms_Å": ["B -0.03 -1.60 0.03", "Zn 0.06 1.88 -0.06", "Se -1.31 -1.75 1.31", "Se 1.26 -1.75 -1.26", "Se -1.60 1.24 -1.54", "Se 1.54 1.24 1.60", "Se 1.35 3.90 -1.35", "Zn 3.06 0.06 -3.06", "Zn -3.12 0.06 3.12"]}, "Bader_charges_and_volumes_in_r²SCAN": "B +0.97 e and 10.1 Å³; Zn +0.82 e and 14.9 Å³", "elastic_dipole_eV": {"r²SCAN": [16.9, 18.4, 16.9, 0.1, 2.9, -0.1], "HSE06": [16.9, 18.3, 16.9, 0.0, 2.8, 0.0], "PBEsol": [14.8, 15.4, 14.8, 0.4, 2.8, -0.4]}, "relaxation_volume_Å3": {"r²SCAN": 42.7, "HSE06": 44.8, "PBEsol": 36.9}, "relaxation_volume_with_the_Fermi_level_at_the_conduction_band_Å3": {"r²SCAN": 74.3, "HSE06": 79.5, "PBEsol": 66.2}}, "hop": {"largest_moves_between_its_ends": "Zn by (0.0, -2.6, 0.0) Å and B by (-0.3, -2.4, -0.4) Å", "barrier_eV": {"r²SCAN": 1.09, "HSE06": 1.24, "PBEsol": 1.16}, "migration_dipole_eV": {"r²SCAN": [-1.1, 0.3, -1.1, 0.1, 2.9, -0.1], "HSE06": [-1.0, 0.4, -1.0, 0.0, 2.8, 0.0], "PBEsol": [-2.6, -2.0, -2.6, 0.4, 2.8, -0.4]}, "migration_volume_Å3": {"r²SCAN": -1.5, "HSE06": -1.3, "PBEsol": -5.9}, "slopes_of_the_barrier": {"meV_per_%_of_biaxial_strain": {"(0 0 1), (1 0 0)": {"r²SCAN": -5, "HSE06": -5, "PBEsol": 15}, "(0 1 0)": {"r²SCAN": 26, "HSE06": 24, "PBEsol": 28}}, "meV_per_%_of_strain_under_uniaxial_stress": {"[1 1 0], [0 1 -1]": {"r²SCAN": -1, "HSE06": -3, "PBEsol": 11}, "[1 -1 0], [0 1 1]": {"r²SCAN": -4, "HSE06": -3, "PBEsol": 3}, "[1 0 -1]": {"r²SCAN": 42, "HSE06": 40, "PBEsol": 42}, "[1 0 1]": {"r²SCAN": -16, "HSE06": -15, "PBEsol": -13}}}, "classical_rates_with_an_assumed_prefactor_of_1e13_per_s": {"at_400_°C": {"log10_of_hops_per_s": {"r²SCAN": 4.8, "HSE06": 3.7, "PBEsol": 4.3}, "factor_at_1_GPa_of_pressure": {"r²SCAN": 1.2, "HSE06": 1.2, "PBEsol": 1.9}, "range_of_the_methods_in_decades": 1.1}}}, "agreement_of_the_methods": "Each of the defect's volumes and slopes has 3 methods. Of the 10 that aren't close to zero, they differ on the sign of 2 (the biaxial slope for the barrier on (0 0 1) and the uniaxial slope for the barrier on [1 1 0]), and their range is a median 16% of the largest size.", "series_in_r²SCAN": {"hydrostatic_pressure": {"volume_change_%": [-1.5, 0.0, 1.5], "pressure_GPa": [1.01, 0.0, -0.94], "lowest_form": {"mean_distance_from_B_to_its_3_nearest_Se_Å": [1.973, 1.973, 1.972]}, "saddle": {"mean_distance_from_B_to_its_2_nearest_Se_Å": [1.827, 1.825, 1.824]}, "barrier_eV": [1.078, 1.089, 1.096]}, "biaxial_strain_on_(0 0 1)_unless_another_is_named": {"strain_%": [-2.0, -1.0, 0.0, 1.0, 2.0], "stress_GPa": [-1.73, -0.84, 0.0, 0.78, 1.52], "volume_change_per_unit_strain": 0.83, "lowest_form": {"mean_distance_from_B_to_its_3_nearest_Se_Å": [1.973, 1.973, 1.973, 1.973, 1.972]}, "saddle": {"plane": ["(0 1 0)", "(0 1 0)", null, "(0 0 1)", null], "mean_distance_from_B_to_its_2_nearest_Se_Å": [1.823, 1.824, 1.825, 1.824, null]}, "barrier_eV": [1.037, 1.063, 1.089, 1.083, null]}, "uniaxial_stress_along_[1 1 0]_unless_another_is_named": {"strain_%": [-1.0, 0.0, 1.0], "stress_GPa": [-0.83, 0.0, 0.8], "volume_change_per_unit_strain": 0.42, "lowest_form": {"direction": ["[1 1 0]", null, "[1 -1 0]"], "mean_distance_from_B_to_its_3_nearest_Se_Å": [1.973, 1.973, 1.973]}, "saddle": {"direction": ["[1 0 -1]", null, "[1 0 1]"], "mean_distance_from_B_to_its_2_nearest_Se_Å": [1.825, 1.825, 1.826]}, "barrier_eV": [1.055, 1.089, 1.082]}}, "run_times": ["r²SCAN relaxation and search for lower states of the perfect supercell, in the DFT code (256 atoms): 343 s on 32 vCPUs (Intel Xeon).", "r²SCAN relaxation and search for lower states, in the DFT code (257 atoms): 634 s on 32 vCPUs (AMD EPYC 9755).", "r²SCAN relaxations and searches for lower states under strain of the perfect supercell, in the DFT code, 7 runs (256 atoms): 743 to 1,732 s each on 32 vCPUs (AMD EPYC 9755, Intel Xeon 6975P-C).", "r²SCAN relaxations and searches for lower states under strain, in the DFT code (257 atoms): 4,138 s on 32 vCPUs (Intel Xeon 6975P-C).", "r²SCAN saddle search and search for lower states, in the DFT code (257 atoms): 2,517 s on 32 vCPUs (AMD EPYC 9755).", "r²SCAN saddle searches and searches for lower states under strain, in the DFT code (257 atoms): 14,235 s on 32 vCPUs (AMD EPYC 9755).", "HSE06 relaxation and search for lower states of the perfect supercell, in the DFT code (256 atoms): 89 s on one H100.", "HSE06 relaxation and search for lower states, in the DFT code (257 atoms): 98 s on one H100.", "HSE06 saddle search and search for lower states, in the DFT code (257 atoms): 296 s on one H100.", "PBEsol relaxation and search for lower states of the perfect supercell, in the DFT code (256 atoms): 365 s on 32 vCPUs (AMD EPYC 9755).", "PBEsol relaxation and search for lower states, in the DFT code (257 atoms): 340 s on 32 vCPUs (Intel Xeon 6975P-C).", "PBEsol saddle search and search for lower states, in the DFT code (257 atoms): 1,612 s on 32 vCPUs (Intel Xeon 6975P-C)."]}